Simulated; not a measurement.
{"formula": "Ca4SiN", "space_group": "Cmcm", "property": "Bader charges", "method": {"name": "r²SCAN+rVV10, with Bader's analysis of the density", "program": "our DFT code", "known_error": "In our tests on over 100 crystals, our DFT code's and VASP's mean charges of an element differed by 0.01 e in the median, and by about 0.3 e at most, in perchlorates, where our DFT code's match a calculation with all the electrons."}, "notes": ["Sites are numbered by element in the order of the structure's list, and are given only where an element's atoms differ by 0.05 e or more.", "A Bader charge is not an oxidation state: in a salt it's usually smaller, and in an alloy it also counts how the atoms share the space.", "Our own script averages the atoms' charges, and gives any maximum of the density on a bond between two like atoms of a non-metal or metalloid to those atoms.", "Electrons between the atoms, as in an electride, count as an atom's unless the density has a maximum there.", "The remaining notes are on the crystal's structure and ground state.", "r²SCAN+rVV10 can give a metal moments that are too large, or that the real one lacks, and can choose the wrong order."], "caution": "The crystal's structure or ground state is in some doubt; see the notes after the results.", "values": {"mean_charges_e": {"Ca": 1.27, "Si": -2.6, "N": -2.09}, "charges_of_unlike_sites_e": {"Ca1": 1.35, "Ca2": 1.33, "Ca3": 1.19}, "mean_basin_volumes_Å3": {"Ca": 16.9, "Si": 53.4, "N": 20.0}, "electrons_outside_the_atoms_per_formula_unit": 0.37}, "structure": {"cell": {"a": 4.759, "b": 18.548, "c": 6.766}, "sites": [["Ca", "4a", 0, 0, 0], ["Ca", "4c", 0, 0.4161, 0.25], ["Ca", "8f", 0, 0.1735, 0.0069], ["Si", "4c", 0, 0.5967, 0.25], ["N", "4c", 0, 0.9063, 0.25]], "relaxed_in": "r²SCAN+rVV10", "starting_structure": "a calculated one from the Alexandria database"}, "ground_state": {"method": "r²SCAN+rVV10", "program": "our DFT code", "energy_above_hull_meV_per_atom": 47, "magnetic_order": "ferromagnetic", "kind_of_order_is_decided_in_this_method": false}, "notes_on_the_results": {"notes": ["The density has maxima away from the nuclei, whose 0.37 electrons per formula unit belong to no atom.", "The basins leave out 5% of the cell, where the density is under 0.001 electrons per bohr³ or belongs to no atom.", "The remaining notes are on the crystal's structure and ground state.", "The magnetic order is undecided, since a rougher run with opposed spins, which are slight within the atomic spheres, ended near or below parallel spins and wasn't followed up."]}, "run_times": {"this_property": ["Our DFT code, r²SCAN+rVV10 single point with Bader charges (12 atoms, 360 k-points, spin-polarised): 38 s on 16 vCPUs (AMD EPYC)."]}}